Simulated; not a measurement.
{"formula": "AgAuF4", "space_group": "I4/mcm", "property": "surface energy and band edges", "of": {"face": "(0 0 1)", "termination": "half a plane of Au, with 2 F at 1.37 Å beneath it as cut"}, "method": {"name": "r²SCAN on a slab, with HSE06 for the band edges that are marked so", "program": "dft", "known_error": "In our tests on ten faces, ionisation energies were on average 0.4 eV off in HSE06 and 0.8 in r²SCAN, and up to 1.1 and 1.7 too low (MgO), and seven faces' affinities 0.3 and 0.4 eV off on average, and up to 0.9 and 1.2; the surface energy is untested."}, "notes": ["The cut leaves half of one plane on each side, and a face that ends in a whole plane can have very different values.", "The cut breaks 12.2 Au–F (1.95 Å) bonds per nm², for the two new faces together.", "The slab is bare and stoichiometric. A learned potential (PET-OMat) chose its cut and starting positions, from which r²SCAN relaxed it, with its middle held. A reconstruction may have been missed.", "The values leave out spin–orbit coupling.", "The remaining notes are on the crystal's structure and ground state.", "r²SCAN puts Cu's and Ag's filled d levels too high, so such a compound's gap is typically 1 to 2 eV too narrow, and can close."], "caution": "Some of these results are doubtful; see the notes after them.", "values": {"surface_energy_J_per_m2": 0.35, "ionisation_energy_eV": 7.45, "electron_affinity_eV": 6.17, "ionisation_energy_hse06_eV": 8.58, "electron_affinity_hse06_eV": 5.91, "gap_at_face_eV": 1.28, "tensile_surface_stress_averaged_over_directions_N_per_m": -0.5, "outer_atoms_move_out_from_slab_middle_A": {"Au": -1.06}}, "structure": {"cell": {"a": 5.731, "c": 10.746}, "sites": [["Ag", "4a", 0, 0, 0.25], ["Au", "4d", 0, 0.5, 0], ["F", "16l", 0.1709, 0.6709, 0.1277]], "relaxed_in": "r²SCAN", "starting_structure": "a measured one from the Crystallography Open Database", "slab": {"atoms": 36, "thickness_A": 16.1, "surface_cell": {"a": 5.73, "b": 5.73, "gamma": 90.0}}}, "ground_state": {"method": "r²SCAN", "program": "dft", "energy_above_hull_meV_per_atom": 0, "magnetic_order": "none"}, "notes_on_the_results": {"notes": ["Relaxing forms new Au–F bonds of 1.93 Å in place of severed ones.", "It moves Au atoms by up to 1.1 Å, so the values are of a face that has rearranged, and may no longer end as it was cut.", "Another cut of this face gives 0.47 J/m²."]}, "run_times": {"this_property": ["The learned potential PET-OMat, first guess at the structure, which DFT may not use (12 atoms): 14 s on 4 vCPUs (AMD EPYC).", "The learned potential PET-OMat, screening and relaxations of candidate slabs, 3 runs (at most 128 atoms): from 65 s (1 face) to 6.2 min (12 faces) on 16 vCPUs (Intel Xeon), summing to 8.9 min.", "r²SCAN relaxation in a fixed cell, 7 runs (cell with vacuum): from 9 s (24 atoms, 9 k-points, 7 steps) to 50 s (72 atoms, 6 k-points, 4 steps) on 16 vCPUs (AMD EPYC), summing to 2.9 min.", "r²SCAN relaxation in a fixed cell (24 atoms, 9 k-points, cell with vacuum, 4 steps): 34 s on 4 vCPUs (AMD EPYC).", "r²SCAN single point, 12 runs: from 14 s (12 atoms, 80 k-points) to 1.7 min (48 atoms, 8 k-points, cell with vacuum) on 4 vCPUs (AMD EPYC), summing to 7.7 min.", "r²SCAN single point, 3 runs (cell with vacuum): from 18 s (48 atoms, 9 k-points) to 33 s (72 atoms, 8 k-points) on 16 vCPUs (AMD EPYC), summing to 77 s.", "r²SCAN single point with band energies, 4 runs (cell with vacuum): from 23 s (36 atoms, 16 k-points, bands at 20 k-points) to 78 s (72 atoms, 8 k-points, bands at 18 k-points) on 16 vCPUs (AMD EPYC), summing to 3.1 min.", "r²SCAN single point with band energies, 2 runs (12 atoms, bands at 1 k-point): 8 s (5×5×5 k-mesh) and 10 s (75 k-points) on 4 vCPUs (AMD EPYC).", "HSE06 single point with band energies (12 atoms, 5×5×5 k-mesh, bands at 1 k-point): 42 s on 16 vCPUs (AMD EPYC).", "HSE06 single point, 4 runs (cell with vacuum): from 90 s (24 atoms, 9 k-points) to 19 min (48 atoms, 6 k-points) on 16 vCPUs (AMD EPYC), summing to 35 min.", "Together these used 15 vCPU-hours.", "These runs were for 4 cuts of its faces together."]}}